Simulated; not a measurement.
{"formula": "C12H12BN8Tl", "space_group": "P-1", "property": "effective masses", "method": {"name": "r²SCAN+rVV10 without spin–orbit coupling or phonons, as the bare bands' conductivity masses, averaged over each edge's carriers at 300 K", "program": "The DFT code and BoltzTraP2 26.3.1"}, "notes": ["A carrier's mass is the harmonic mean over directions.", "The distance to the next band is the least at one k-point, among the states within 0.1 eV of the edge.", "A density-of-states mass gives the effective density of states at 300 K, and can lie under the conductivity mass where a band isn't parabolic.", "Spin–orbit coupling on its heavy atoms can change the masses markedly.", "Coordinates of k are in the reciprocal axes of the conventional cell.", "The remaining notes are on the crystal's structure and ground state.", "The gap in r²SCAN+rVV10 is typically 20 to 30% too narrow, by our tests.", "With spin–orbit coupling a gap in r²SCAN+rVV10 is usually too narrow, so it needn't be nearer the real one than the gap without."], "caution": "Some of these results are doubtful; see the notes after them.", "structure": {"cell": {"a": 8.27, "b": 8.737, "c": 10.159, "alpha": 92.44, "beta": 100.66, "gamma": 104.99}, "sites": [["Tl", "2i", 0.0367, 0.3221, 0.1241], ["B", "2i", 0.3998, 0.2877, 0.7227], ["C", "2i", 0.1597, 0.6939, 0.3157], ["C", "2i", 0.1997, 0.0326, 0.7872], ["C", "2i", 0.2026, 0.3025, 0.4944], ["C", "2i", 0.2003, 0.0903, 0.3792], ["C", "2i", 0.2511, 0.4855, 0.8076], ["C", "2i", 0.2511, 0.0727, 1.0027], ["C", "2i", 0.3045, 0.0956, 0.5017], ["C", "2i", 0.3035, 0.7464, 0.1608], ["C", "2i", 0.3195, 0.6789, 0.3661], ["C", "2i", 0.3502, 0.2024, 0.9572], ["C", "2i", 0.3834, 0.7071, 0.7459], ["C", "2i", 0.4676, 0.5975, 0.7178], ["N", "2i", 0.1371, 0.2214, 0.3753], ["N", "2i", 0.1569, 0.967, 0.8949], ["N", "2i", 0.1503, 0.7368, 0.1864], ["N", "2i", 0.2476, 0.6356, 0.8025], ["N", "2i", 0.3056, 0.2319, 0.5759], ["N", "2i", 0.3168, 0.1761, 0.8189], ["N", "2i", 0.3824, 0.4554, 0.7581], ["N", "2i", 0.4121, 0.7129, 0.2664], ["H", "2i", 0.0535, 0.6806, 0.366], ["H", "2i", 0.1475, 0.9797, 0.6853], ["H", "2i", 0.1594, 0.3948, 0.8449], ["H", "2i", 0.1649, -0.0004, 0.2958], ["H", "2i", 0.1806, 0.4139, 0.5252], ["H", "2i", 0.2421, 0.0485, 0.1045], ["H", "2i", 0.3411, 0.7786, 0.0673], ["H", "2i", 0.3756, 0.0149, 0.5423], ["H", "2i", 0.3757, 0.6518, 0.4637], ["H", "2i", 0.4146, 0.8325, 0.7323], ["H", "2i", 0.4383, 0.3099, 1.0101], ["H", "2i", 0.42, 0.3915, 0.3246]], "relaxed_in": "r²SCAN+rVV10", "starting_structure": "a measured one from the Crystallography Open Database"}, "values": {"electron_mass_mₑ": 4.9, "electron_masses_by_direction_mₑ": {"at 20° from the normal to the ab plane": 3.1, "at 21° from a": 5.6, "at 7° from the normal to the ac plane": 8.7}, "electron_density_of_states_mass_mₑ": 5.4, "effective_density_of_conduction_states_at_300_K_per_cm3": 3.1e+20, "conduction_bottom_at": "zone-boundary point k = (−0.5, 0.5, 0.5)", "distance_to_the_next_conduction_band_eV": 0.02, "hole_mass_mₑ": 16, "hole_masses_by_direction_mₑ": {"at 5° from [1−10]": 8.8, "at 19° from [11−1]": 26, "at 20° from [111]": 32}, "hole_density_of_states_mass_mₑ": 12, "effective_density_of_valence_states_at_300_K_per_cm3": 1e+21, "valence_top_at": "near k = (0.18, 0.23, 0.04)", "distance_to_the_next_valence_band_eV": 0.0}, "ground_state": {"method": "r²SCAN+rVV10", "program": "dft", "energy_above_hull_meV_per_atom": 178, "magnetic_order": "none"}, "notes_on_the_results": {"on_the_method": {"known_error": "We have no test on bands as narrow as its electrons' and holes', whose masses depend strongly on the functional, and whose real carriers often hop as small polarons."}}, "run_times": {"this_property": ["r²SCAN+rVV10 single point with band energies, 6 runs (68 atoms, 18 k-points): from 13 s (bands at 2 k-points) to 98 s (bands at 320 k-points) on 16 vCPUs (AMD EPYC), summing to 6.1 min.", "BoltzTraP2, band interpolation and Boltzmann transport (68 atoms, 12 bands, 573 irreducible k-points): 6 s on 4 vCPUs (AMD EPYC).", "Together these used 97 vCPU-minutes."]}}